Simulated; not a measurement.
{"formula": "KBiO2", "space_group": "C2/c", "property": "Seebeck coefficient against doping and temperature", "of": {"carriers": "electrons"}, "method": {"name": "Boltzmann equation at a constant relaxation time, on HSE06's bands with spin–orbit coupling, as our own script fitted them to its levels and r²SCAN's", "program": "The DFT code and BoltzTraP2 26.3.1", "known_error": "In our only tests with gaps over 1 eV in r²SCAN, on three oxides and TiCoSb, whose gaps reach 2.2 eV, it fell short of all 14 measured coefficients, typically by a third."}, "notes": ["BoltzTraP2 interpolated the bands from 253 k-points that symmetry leaves distinct, and misses further points near the edges by about 1 meV.", "Each mass is that of one parabolic band with as many electrons and the same conductivity or Seebeck coefficient.", "The values without an axis are for grains of all orientations side by side. In so low a symmetry the axes are the conductivity's principal ones, which are found anew at each doping and temperature.", "While one sign of carrier conducts, the coefficient depends on how the relaxation time changes with energy, and not on its length. The second set of values has scattering in proportion to the density of states, which in doped crystals missed measurements by more, nearly always falling short, and sometimes had the wrong sign.", "The highest power factor is sought among the dopings of 10¹⁷ to 10²¹ per cm³ that give the coefficient the carriers' own sign, and leave the Fermi level within 0.5 eV of the gap.", "Doping only moves the Fermi level in the static crystal's bands, which is crude at 10²¹ per cm³. Phonon drag and polarons are left out, and whether the crystal can be so doped or so heated isn't calculated."], "caution": "The crystal's structure or ground state is in some doubt; see the notes after the results.", "structure": {"cell": {"a": 7.855, "b": 7.963, "c": 6.602, "beta": 132.21}, "sites": [["K", "4e", 0, 0.1195, 0.25], ["Bi", "4e", 0, 0.6449, 0.25], ["O", "8f", 0.2167, 0.1854, 0.7768]], "relaxed_in": "r²SCAN", "starting_structure": "a measured one from the Crystallography Open Database"}, "values": {"net_doping_per_cm3": [1e+18, 1e+19, 1e+20, 1e+21], "seebeck_coefficient_microvolt_per_K": {"300 K": [-452, -257, -92, -22], "600 K": [-538, -341, -156, -44], "900 K": [-589, -392, -202, -66]}, "seebeck_coefficient_with_scattering_by_density_of_states_microvolt_per_K": {"300 K": [-407, -216, -66, -6], "600 K": [-494, -298, -119, -14], "900 K": [-542, -345, -158, -23]}, "seebeck_coefficient_by_axis_microvolt_per_K": {"best conducting": {"300 K": [-449, -254, -89, -20], "600 K": [-534, -337, -152, -41], "900 K": [-584, -387, -196, -62]}, "second": {"300 K": [-450, -255, -91, -21], "600 K": [-536, -339, -154, -44], "900 K": [-587, -390, -200, -66]}, "third": {"300 K": [-463, -269, -101, -24], "600 K": [-553, -355, -169, -48], "900 K": [-605, -407, -216, -71]}}, "conductivity_over_relaxation_time_1e18_per_ohm_m_s": {"300 K": [0.042, 0.42, 4.2, 34], "600 K": [0.042, 0.41, 4.1, 34], "900 K": [0.04, 0.4, 4.0, 33]}, "conductivity_over_relaxation_time_by_axis_1e18_per_ohm_m_s": {"best conducting": {"300 K": [0.056, 0.56, 5.4, 40], "600 K": [0.054, 0.53, 5.2, 39], "900 K": [0.051, 0.51, 4.9, 39]}, "second": {"300 K": [0.05, 0.5, 4.8, 38], "600 K": [0.048, 0.48, 4.7, 38], "900 K": [0.046, 0.46, 4.5, 37]}, "third": {"300 K": [0.021, 0.21, 2.3, 25], "600 K": [0.023, 0.23, 2.4, 25], "900 K": [0.024, 0.24, 2.4, 24]}}, "fermi_level_above_the_conduction_band_bottom_eV": {"300 K": [-0.07, -0.01, 0.1, 0.47], "600 K": [-0.2, -0.07, 0.08, 0.47], "900 K": [-0.34, -0.16, 0.05, 0.45]}, "conductivity_mass_in_electron_masses": {"300 K": [0.67, 0.67, 0.68, 0.82], "600 K": [0.68, 0.68, 0.69, 0.83], "900 K": [0.7, 0.7, 0.71, 0.84]}, "seebeck_mass_in_electron_masses": {"300 K": [0.72, 0.72, 0.7, 0.72], "600 K": [0.71, 0.71, 0.7, 0.73], "900 K": [0.7, 0.7, 0.7, 0.75]}, "highest_power_factor_over_relaxation_time_1e10_W_per_m_K2_s": {"300 K": 3.8, "600 K": 10, "900 K": 18}, "doping_at_that_power_factor_per_cm3": {"300 K": 5e+19, "600 K": 1e+20, "900 K": 2e+20}, "seebeck_coefficient_at_that_power_factor_microvolt_per_K": {"300 K": -134, "600 K": -138, "900 K": -140}, "gap_of_these_bands_eV": 2.69}, "ground_state": {"method": "r²SCAN", "program": "dft", "energy_above_hull_meV_per_atom": 0, "magnetic_order": "none"}, "notes_on_the_results": {"notes": ["The bands are r²SCAN's, corrected by a fit to HSE06's own levels at 57 k-points. Near the edges the fit misses a point that is left out of it by about 1 meV, on average.", "The bands have a gap of 2.69 eV, against a gap of 2.10 eV in r²SCAN with spin–orbit coupling.", "Within 0.3 eV of their bottom, the conduction bands have minima at the zone-boundary point k = (0, 1, 0) (one valley). Here k is in the reciprocal axes of the conventional cell. Valleys with a barrier of under 15 meV between them count as one.", "The remaining notes are on the crystal's structure and ground state.", "Its cell's c ends 11% longer than in the measured structure from which it began, which is beyond the usual error.", "Without spin–orbit coupling, a wide gap in r²SCAN of an oxide of Bi is typically within about 10% of the measured edge of absorption."]}, "run_times": {"this_property": ["r²SCAN+SOC single point with band energies, 4 runs (8 atoms, 60 k-points): from 8 s (bands at 14 k-points) to 28 s (bands at 163 k-points) on 16 vCPUs (AMD EPYC), summing to 61 s.", "r²SCAN+SOC single point with band energies (8 atoms, 60 k-points, bands at 4 k-points): 16 s on 4 vCPUs (AMD EPYC).", "Gaussian-process model of a hybrid's correction to the bands, 3 runs: 1 to 2 s each on 4 vCPUs (AMD EPYC), summing to 5 s.", "HSE06+SOC single point with band energies, 2 runs (8 atoms, 36 k-points, light settings): 50 s (bands at 19 k-points) and 54 s (bands at 24 k-points) on 16 vCPUs (AMD EPYC).", "BoltzTraP2, band interpolation and Boltzmann transport (8 atoms, 3 bands, 253 irreducible k-points): 5 s on 4 vCPUs (AMD EPYC).", "BoltzTraP2, band interpolation and search for valleys (8 atoms, 3 bands, 253 irreducible k-points): 3 s on 4 vCPUs (AMD EPYC).", "Together these used 46 vCPU-minutes."]}}